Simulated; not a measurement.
{"formula": "LaGaOSe2", "space_group": "Pca2_1", "property": "refractive index and optical absorption", "method": {"name": "r²SCAN by independent particles, moved to HSE06's gap, without excitons, local fields, phonons or spin–orbit coupling", "program": "dft", "known_error": "In our tests on 54 crystals with direct gaps over 1.2 eV, it missed the refractive index measured below the gap by 3% on average, while Abbe numbers were about a quarter too high, and absorption near the edge was often only half the measured."}, "notes": ["r²SCAN misplaces the f levels of La, so the transitions from or to them are unreliable.", "The onsets share the error of HSE06's gap. In our tests on 150 semiconductors to which it gave 1 to 4 eV, HSE06 missed the measured gap by 0.3 eV on average, and was up to about 1 eV too narrow in ionic ones.", "The remaining notes are on the crystal's structure and ground state.", "The gap in r²SCAN is typically 20 to 30% too narrow, by our tests."], "caution": "Some of these results are doubtful; see the notes after them.", "values": {"refractive_index_at_long_wavelengths": 2.5, "electronic_permittivity": 6.23, "refractive_index_at_589_nm": 2.65, "refractive_index_at_589_nm_by_polarisation": {"along a": 2.56, "along b": 2.77, "along c": 2.61}, "birefringence_at_long_wavelengths": 0.171, "birefringence_at_589_nm": 0.216, "abbe_number": null, "onset_of_direct_absorption_at_1_per_μm_eV": 3.01, "onset_above_band_gap_eV": 0.4, "onset_of_direct_absorption_at_10_per_μm_eV": 3.72, "direct_absorption_at_589_nm_per_μm": 0, "efficiency_of_an_ideal_solar_cell_0.5_μm_thick_by_direct_absorption_percent": 4.2}, "structure": {"cell": {"a": 6, "b": 12.294, "c": 5.978}, "sites": [["La", "4a", 0.0025, 0.0953, 0], ["Ga", "4a", 0.0787, 0.3985, 0.4099], ["O", "4a", 0.2507, 0.9986, 0.7469], ["Se", "4a", 0.0068, 0.7795, 1.0021], ["Se", "4a", 0.0279, 0.4155, 1.0062]], "relaxed_in": "r²SCAN", "starting_structure": "a calculated one from the Materials Project"}, "ground_state": {"method": "r²SCAN", "program": "dft", "energy_above_hull_meV_per_atom": 0, "magnetic_order": "none"}, "notes_on_the_results": {"notes": ["Every transition is moved up by 0.54 eV, which makes the least direct gap 2.61 eV, as in HSE06. That is also its band gap.", "The transition across r²SCAN's least direct gap, at Γ, is weak: its Kane energy 2|p|²/m is 0.02 eV, as a mean over polarisations (0.00 along a, 0.06 along b and 0.00 along c). That is summed over the 2 transitions within about 0.03 eV of the lowest. The first transition at that point whose mean Kane energy is 1 eV or more lies 0.61 eV higher.", "Direct absorption that is under 1 per μm, but can still matter in a thick piece, begins at the least direct gap of 2.61 eV.", "The polarisations' onsets lie close together: their spread, from where one reaches 1 per μm to where all do, is 0.07 eV.", "Up to 10 eV, the mean ε₂, smoothed, has peaks of 7.3 at 4.3 eV, 11 at 5.3 eV and 9.3 at 6.6 eV.", "The mean index rises by 0.1310 from 656 to 486 nm, for an Abbe number of 12.6, which doesn't count, since the crystal absorbs at or near those wavelengths.", "Sunlight (AM1.5G) offers 4.9 mA/cm² above the band gap of 2.61 eV, of which a film 500 nm thick on a mirror, with no reflection at its front, absorbs 2.0. With only the radiative loss of a perfect absorber with that gap, a film's efficiency would be 4.2%.", "Spin–orbit coupling, which is left out, narrows the least direct gap by 0.15 eV, and may move the onsets by as much."]}, "run_times": {"this_property": ["HSE06 single point (20 atoms, 24 k-points): 53 s on 16 vCPUs (AMD EPYC).", "r²SCAN single point with independent-particle optics, 2 runs (20 atoms, 48 k-points): 73 s (1 k-point for the optics, 82 empty bands) and 27 min (131 empty bands) on 4 vCPUs (AMD EPYC).", "Together these used 2.1 vCPU-hours."]}}